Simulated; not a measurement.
{"formula": "FrAlH2", "space_group": "Cmcm", "property": "electric field gradients and quadrupole couplings", "method": {"name": "r²SCAN", "program": "dft", "known_error": "In our tests on 74 crystals, 83 quadrupole couplings of various elements lay typically 10% from the measured ones, and within 25% four times in five, though small ones can be far off."}, "notes": ["The gradients are for atoms at rest. Vzz is the tensor's principal value of largest size. A coupling is the size of eQVzz/h, for the isotope's tabulated quadrupole moment Q (Stone, IAEA, INDC(NDS)-0833, 2021).", "We haven't compared a gradient at Fr with measurement, so the known error doesn't cover it.", "Our tests had no ²H.", "The values leave out spin–orbit coupling.", "The remaining notes are on the crystal's structure and ground state.", "Nearly all the compounds of Fr from which the hull is built are copies of like elements' compounds, so a missing competing phase is likelier than usual."], "values": {"sites": {"Fr": {"Vzz_1e21_V_per_m2": 13.5, "asymmetry": 0.38}, "Al": {"Vzz_1e21_V_per_m2": 1.3, "asymmetry": 0.13, "Vzz_axis": "along a", "isotope": "27Al", "quadrupole_coupling_size_MHz": 4.59, "highest_NQR_line_MHz": 1.37}, "H": {"Vzz_1e21_V_per_m2": 0.8, "asymmetry": 0.03, "isotope": "2H", "quadrupole_coupling_size_MHz": 0.055, "highest_NQR_line_MHz": 0.042}}}, "structure": {"cell": {"a": 6.24, "b": 13.089, "c": 4.896}, "sites": [["Fr", "4c", 0, 0.1481, 0.25], ["Al", "4c", 0, 0.4538, 0.25], ["H", "8g", 0.2042, 0.3709, 0.25]], "relaxed_in": "r²SCAN", "starting_structure": "a guess, made by putting other elements into another crystal's structure, with its cell estimated from like compounds, by learned potentials and a fit to DFT's volumes"}, "ground_state": {"method": "r²SCAN", "program": "dft", "energy_above_hull_meV_per_atom": 9, "magnetic_order": "none"}, "notes_on_the_results": {"notes": ["By Löwdin's projections, Al's p orbital along the axis of Vzz holds 0.62 electrons, and the two across it 0.84 each on average. These counts move charge from anions to cations, so they compare only between sites with like neighbours, and to about 0.03 electron. In our tests such counts followed large changes of a gradient, but not always those of about 10%.", "The remaining notes are on the crystal's structure and ground state.", "At its size, the gap in r²SCAN is typically 20 to 40% too narrow, by our tests, and can be under half the real one."]}, "run_times": {"this_property": ["r²SCAN single point with electric field gradients (8 atoms, 192 k-points): 12 s on 4 vCPUs (Intel Xeon).", "r²SCAN single point (8 atoms, 192 k-points): 14 s on 4 vCPUs (Intel Xeon).", "Together these used 1.7 vCPU-minutes."]}}